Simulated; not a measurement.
{"formula": "Bi4TaO8Cl", "space_group": "P4/mmm", "property": "refractive index and optical absorption", "method": {"name": "r²SCAN by independent particles, moved to HSE06's gap, without excitons, local fields, phonons or spin–orbit coupling", "program": "dft", "known_error": "In our tests on 54 crystals with direct gaps over 1.2 eV, it missed the refractive index measured below the gap by 3% on average, while Abbe numbers were about a quarter too high, and absorption near the edge was often only half the measured."}, "notes": ["If p, d or f levels of Bi form a band edge, spin–orbit coupling mixes them, which can shrink the spread between polarisations.", "The onsets share the error of HSE06's gap. In our tests on 25 oxides of early transition metals to which it gave 2 to 4 eV, HSE06 missed the measured gap, mostly an edge of absorption, by 0.4 eV on average, and was usually too wide.", "The remaining notes are on the crystal's structure and ground state.", "A real form can lie above another if it is made at high pressure or temperature. DFT can also misrank two forms, as r²SCAN puts rutile above anatase, and hcp Co above bcc.", "The gap in r²SCAN is typically 20 to 30% too narrow, by our tests.", "With spin–orbit coupling a gap in r²SCAN is usually too narrow, so it needn't be nearer the real one than the gap without."], "caution": "Some of these results are doubtful; see the notes after them.", "structure": {"cell": {"a": 3.876, "c": 14.092}, "sites": [["Bi", "2g", 0, 0, 0.3587], ["Bi", "2h", 0.5, 0.5, 0.1819], ["Ta", "1a", 0, 0, 0], ["O", "2f", 0, 0.5, 0], ["O", "2g", 0, 0, 0.1417], ["O", "4i", 0, 0.5, 0.2827], ["Cl", "1d", 0.5, 0.5, 0.5]], "relaxed_in": "r²SCAN", "starting_structure": "a calculated one from the Materials Project"}, "values": {"refractive_index_at_long_wavelengths": 2.42, "electronic_permittivity": 5.84, "refractive_index_at_589_nm": 2.52, "refractive_index_at_589_nm_by_polarisation": {"across c": 2.56, "along c": 2.45}, "birefringence_at_long_wavelengths": 0.115, "birefringence_at_589_nm": 0.117, "abbe_number": null, "onset_of_direct_absorption_at_1_per_μm_eV": 2.93, "onset_above_band_gap_eV": 0.42, "onset_of_direct_absorption_at_10_per_μm_eV": 4.34, "direct_absorption_at_589_nm_per_μm": 0, "efficiency_of_an_ideal_solar_cell_0.5_μm_thick_by_direct_absorption_percent": 4.1}, "ground_state": {"method": "r²SCAN", "program": "dft", "energy_above_hull_meV_per_atom": 68, "magnetic_order": "none"}, "notes_on_the_results": {"notes": ["Every transition is moved up by 0.70 eV, which makes the least direct gap 2.83 eV, as in HSE06. The band gap in HSE06 is 2.52 eV, and without phonons nothing is absorbed between the two.", "The transition across r²SCAN's least direct gap, at Γ, is allowed: its Kane energy 2|p|²/m is 2.07 eV, as a mean over polarisations (0.00 across c and 6.2 along c).", "Some polarisation reaches 1 per μm at 2.84 eV, and at 3.97 eV all of them do, a spread of 1.12 eV. By axis, it is first reached at 3.97 eV across c and 2.84 eV along c.", "Up to 10 eV, the mean ε₂, smoothed by 0.1 eV, has a peak of 10 at 6.4 eV.", "The mean index rises by 0.0907 from 656 to 486 nm, for an Abbe number of 16.8, which doesn't count, since with phonons the crystal would absorb some of that light across its indirect gap.", "Sunlight (AM1.5G) offers 6.0 mA/cm² above the band gap of 2.52 eV, of which a film 500 nm thick on a mirror, with no reflection at its front, absorbs 2.0 by direct transitions. With only the radiative loss of a perfect absorber with that gap, a film's efficiency would be 4.1%. With so indirect a gap a real film also absorbs with a phonon's help, as silicon does, and could be far more efficient.", "Spin–orbit coupling, which is left out, narrows the least direct gap by 0.24 eV, and may move the onsets by as much.", "The remaining notes are on the crystal's structure and ground state.", "The crystal lies 68 meV per atom above another structure of this formula, one from the Materials Project in space group Pbcn."]}, "run_times": {"this_property": ["HSE06 single point with band energies (14 atoms, 50 k-points, bands at 4 k-points): 15 s on 16 vCPUs (AMD EPYC).", "r²SCAN single point with independent-particle optics (14 atoms, 72 k-points, 36-point k-mesh for the optics, 114 bands, k·p interpolation between the k-points): 46 s on 4 vCPUs (AMD EPYC).", "r²SCAN single point with independent-particle optics (14 atoms, 72 k-points, 1 k-point for the optics, 26 empty bands): 12 s on 4 vCPUs (AMD EPYC).", "Together these used 7.9 vCPU-minutes."]}}